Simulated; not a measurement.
{"formula": "BaScO2F", "space_group": "P4/mmm", "property": "electric field gradients and quadrupole couplings", "method": {"name": "r²SCAN", "program": "dft", "known_error": "In our tests on 74 crystals, 83 quadrupole couplings of various elements lay typically 10% from the measured ones, and within 25% four times in five, though small ones can be far off."}, "notes": ["The gradients are for atoms at rest. Vzz is the tensor's principal value of largest size. A coupling is the size of eQVzz/h, for the isotope's tabulated quadrupole moment Q (Stone, IAEA, INDC(NDS)-0833, 2021).", "The remaining notes are on the crystal's structure and ground state.", "The gap in r²SCAN is typically 20 to 30% too narrow, by our tests."], "values": {"sites": {"Ba": {"Vzz_1e21_V_per_m2": -11.7, "asymmetry": 0.0, "isotope": "137Ba", "quadrupole_coupling_size_MHz": 66.7, "highest_NQR_line_MHz": 33.4}, "Sc": {"Vzz_1e21_V_per_m2": 7.16, "asymmetry": 0.0, "Vzz_axis": "along c (towards a neighbouring F)", "isotope": "45Sc", "quadrupole_coupling_size_MHz": 38.1, "highest_NQR_line_MHz": 8.16}, "O": {"Vzz_1e21_V_per_m2": 2.72, "asymmetry": 0.06, "isotope": "17O", "quadrupole_coupling_size_MHz": 1.68, "highest_NQR_line_MHz": 0.505}, "F": {"Vzz_1e21_V_per_m2": 2.73, "asymmetry": 0.0}}}, "structure": {"cell": {"a": 4.164, "c": 4.161}, "sites": [["Ba", "1a", 0, 0, 0], ["Sc", "1d", 0.5, 0.5, 0.5], ["O", "2e", 0, 0.5, 0.5], ["F", "1c", 0.5, 0.5, 0]], "relaxed_in": "r²SCAN", "starting_structure": "a calculated one from the Alexandria database"}, "ground_state": {"method": "r²SCAN", "program": "dft", "energy_above_hull_meV_per_atom": 75, "magnetic_order": "none"}, "run_times": {"this_property": ["r²SCAN single point with electric field gradients (5 atoms, 500 k-points): 6 s on 4 vCPUs (AMD EPYC)."]}}